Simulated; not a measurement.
{"film": "NiSi2", "face": "NiSi₂(111)", "precursor": "Ni(EtCp)2", "co_reactants": ["SiH2Cl2"], "abbreviations": {"EtCpH": "1-ethylcyclopentadiene, C7H10", "EtCp": "ethylcyclopentadienyl, C7H9"}, "about": "A calculated cycle of thermal atomic layer deposition (ALD), in growth on one face of the film itself, so it says nothing of nucleation on another material. Its values are calculated, and use a measurement only where they say so. The precursor and the process may never have been tried, and volatility wasn't calculated. * marks an adsorbed species, (g) a gas and (s) a solid. Formulas show which atoms are joined, and no multiple bonds.", "caveat": "In rev-vdW-DF2's tests of this slab with Cl, CO and an adatom, a finer k-mesh than the energies' moved an energy of adsorption by up to 0.02 eV (2.5%), a wider cell (where the site was the same) by 0.009 eV (1.1%), and more held layers by 0.01 eV (1.2%), where the percentages are of those energies' mean size.", "series": ["Thermal ALD on NiSi₂(111) with SiH2Cl2, in which the metal's precursor changes", "Thermal ALD on NiSi₂(111) from Ni(EtCp)2, in which the co-reactant changes", "Thermal ALD from Ni(EtCp)2 and SiH2Cl2, in which the film or its face changes"], "conditions": "Ni(EtCp)2 at 10 Pa for 2 s, then SiH2Cl2 at 100 Pa for 10 s, each followed by 5 s in vacuum.", "method": {"slab": "The slab was cut from the crystal at rev-vdW-DF2's lattice (a = 5.437 Å), and is 10.9 Å thick, with its lowest 50% of atoms held and Si outermost. In rev-vdW-DF2 it had the lowest surface energy of 18 endings of 9 low-index faces that aren't polar, each in its smallest cell, at chemical potentials midway between those of the film's equilibria with its two neighbouring solids.", "dft": "Plane-wave PAW DFT in our DFT code. Each adsorbed fragment and each step was calculated alone on a slab about 11 to 14 Å wide. Learned potentials proposed poses and paths, and rev-vdW-DF2 gave the structures and the adsorbates' harmonic vibrations. r²SCAN+rVV10, optB88-vdW and RPBE are single points on those. optB88-vdW is close kin to rev-vdW-DF2, so their agreement shows little. RPBE has no dispersion, and can leave a molecule unbound on those structures, which acts as a false barrier to its landing, so its kinetics means little for bulky precursors.", "network": "The steps were listed by rule: the loss of each ligand, the scissions of small fragments, chosen transfers of H and of ligands, and the ways to volatile products. A step outside that list may be faster. A metal complex or silane that any of our cycles doses is taken only in the pose in which it lands, even where a step makes it on the face. Some have a form that is lower by 0.2 to about 2 eV, so such a step can be far too slow. A larger ligand breaks down only by the one or two routes that a rough search with the learned potential PET-MAD found easiest, and takes H in one order. That choice matters: for one Ru precursor, adding other cycles' carbon fragments cut the growth 7 to 600 times, and the precursor's own deposition thousands of times.", "rates": "Harmonic transition-state theory, on the adsorbates' own modes less a saddle's lowest, with those under 50 cm⁻¹ raised to that, and ideal gases with their full entropy. There's no tunnelling, and equivalent paths count once. Diffusion and a molecule's landing in its adsorbed state are assumed to have no barrier. An atom joins or leaves a solid, with no barrier, as a bare adatom. On a flat face a lone one usually lies well above the solid, so the last ligand may leave more easily at a real step or island. A metal atom can also do so with one of the face's O, as at a kink, and in a further run with one halogen. Either can give etching, which may or may not be real. Where DFT's layers of a compound film's own elements, or of Al or Zn, gather into islands, atoms also pass straight between those and the solids, which can speed etching as well as growth, though a step's values are a lone adatom's. Other atoms first have to leave theirs.", "simulation": "Our own mean-field rate equations, with 15 sites a nm² and nothing fitted to measurements, ran from the clean face for up to 100 cycles. Residues can go on building up for thousands, so even a growth that isn't marked as still changing may later fall, or stop. By-products never return, one with a metal, Si or B but no C or H leaves no faster than its vapour pressure in that functional allows (where it isn't also a reactant, and the calculated solids and 100 Pa of O2 can make it up; RPBE's is often many powers of ten above the others', and can give false etching), and the face keeps its structure. In a cycle, residues stay on top and block the face, and a solid that their chemical potentials favour is only noted. The precursor was also run by itself, on the steps that all its cycles on this face share, and once more with its metal's carbides, nitrides, oxides and phosphides free to grow and one atomic layer of the film within reach. Any carbon of its own can also become graphite, with no barrier, in a third such run, and in no other. In those three its own O, and its N except on a nitride, are crowded as its other fragments are. No other solid has a surface of its own, so the model can miss the growth of an oxide that ends a real window. The cycles ended sooner only where they repeated exactly, or were very slow to integrate. Any others are marked as still changing if their deposit varied by over 5% plus 0.005 atoms a nm² in the last 30, unless they swing. A swing's mean can depend on the time steps. The metal and each calculated compound of the film's two elements can grow, with no barrier to nucleation or to mixing, though a bare metal atom reaches a compound only through its pure solid, and one atomic layer of the earlier film can react in each cycle, or in the whole of a reactant's run by itself. Many windows rest on that depth. Si or B that nothing takes up stays adsorbed, so its dose limits itself by assumption. Bare foreign adatoms that are under 1e-20 a site name no solid, unless the face also holds islands of them, or bare carbon chains.", "crowding": "A fragment's binding weakens as in DFT's layers of it, or of one with the same two or more atoms other than H, and steeply beyond the densest, which a small cell can make too sharp for a large ligand. Any other, and NH3, is raised by the layer's spreading pressure times its van der Waals footprint, and if it's volatile by at most its binding. Any attraction in DFT's layers is left out, unless single atoms gather into islands. A gas with a calculated vapour pressure counts as volatile above 1e-4 Pa, a sharp switch that can itself start or stop the growth. Only this cycle's own layers lend their curves, so another cycle on this face may crowd the same fragment differently. A molecule that may lie on top of the layer takes almost no room, so one that evaporates slowly can pile up past a layer. A metal complex's saddle is raised as its reactants are, and any other by the mean of its two sides. There are no hydrogen bonds between unlike species, so NH3 and H2O are hindered too much. In 5678 of our rev-vdW-DF2 calculations of a fragment or a saddle in a layer of another, made after this rule was chosen, the mean rise was 0.52 eV, and 0.80 eV by this rule, whose mean error was 0.50 eV (77% of the rises' mean size). 40% of those layers were of O, CO, Cl or F, and 75% on pure metals. A full layer can jam, since a step's products need their whole size in it, which can give a false lack of growth. Growth can be very sensitive to those sizes: making one residue 7% smaller cut one cycle's a hundredfold, and giving fragments that differ only in H their own sizes, in place of one, moved some onsets by over 200 K, in several functionals alike. The model also assumes that H crowds only H, that bare metal atoms crowd only each other, that a co-reactant's own O, N, halogen, Si, B, Al or Zn species crowd only each other (but for O beside a halide or oxide precursor), and that all the rest crowd each other. In DFT's layers those groups do crowd each other. The assumption stands in for a real layer's defects and for reactions on top of it, so the groups' amounts can add up to more than a real face holds. One further run has a single group. Where a layer was calculated in two cells, and its lone fragment binds more strongly in the wider one than in the narrower, that gain is left out, as is any smaller repulsion."}, "checks_against_measurements": ["This model missed our pass mark against published processes (70% of each outcome right, and temperatures within 50 K, better than guessing their median and 75% in order). So did an earlier version, whose cases guided its changes. It ran at its own doses, on flat faces, and is fitted to no case, but wasn't built blind to any. Growth counted, self-limited or not, at any temperature that the paper tried, unless one foreign solid stayed favoured. The figures are rev-vdW-DF2's. Its new cases are too few for a pass. Of 6 processes that grew the metal, it grew it in 3, but all of those are just old cases with one more dose. In 6 that grew an oxide or a nitride, it grew no metal, but nothing else either. For 7 precursors, its temperatures of decomposition were a mean 219 K from the published ones (42% of the absolute temperature; +162 K with its sign), or 120 K (23%; +40 K) if their carbon can become graphite, against 85 K for guessing their median. Many of the published ones are only upper bounds, and one is disputed. On the old cases, which are no test of the changes, it grew the metal in 19 of the 24 that did (RPBE in 4, and rev-vdW-DF2 in 2 if every adsorbate crowds every other), and wrongly in 3 of the 11 that didn't. It was off by 78 K (16%; +58 K) in 18 lowest reported temperatures of growth, against 47 K for guessing, and by 267 K (50%; +255 K) in 8 of decomposition, or 126 K (24%; +37 K) with graphite, against 86 K. Temperatures outside 50 to 650 °C count as those ends, and without graphite 9 of the 15 precursors didn't decompose below 650 °C. Most of the processes that grew the metal burn the ligands of Ru, Rh or Ir, and none confirms the model's growth from a chloride, or of a silicide or an aluminide.", "Against the tabulated enthalpies of 26 whole reactions of 12 precursors (halides, carbonyls and RuO₄), for each molecule of precursor, the mean absolute error was 1.57 eV (47% of the mean size) in rev-vdW-DF2, 1.59 (47%) in r²SCAN+rVV10, 1.94 (57%) in optB88-vdW and 1.76 (52%) in RPBE. Every one was too far uphill in every method, so the methods' spread doesn't show this error. VASP repeated three of them in all but RPBE, and was a further 0.05 to 0.36 eV uphill (2% to 13% of the error). In rev-vdW-DF2, 93 differences between them of over 0.3 eV (5.1 on average) were 15% off, and 95% had the right sign. So rev-vdW-DF2 missed our pass mark (0.5 eV and 15%). For 3 that burn two precursors' ligands, the mean absolute error was 5.53 eV (8.9% of the mean size) in rev-vdW-DF2, 4.46 (7.1%) in r²SCAN+rVV10, 5.67 (9.1%) in optB88-vdW and 4.88 (7.8%) in RPBE. So rev-vdW-DF2 missed our pass mark (the same).", "Against 15 barriers of small molecules on Ru, Rh, Ir and NiAl, derived from measurements (three are those of functionals that match molecular beams, one of them RPBE), the mean absolute error was 0.41 eV (46% of the mean size) in rev-vdW-DF2, 0.50 (55%) in r²SCAN+rVV10, 0.35 (39%) in optB88-vdW and 0.16 (18%) in RPBE. On average rev-vdW-DF2 put the 7 from the gas 0.56 eV (77%) too low, the 5 splittings on the surface 0.29 eV (31%) too low and the 3 recombinations 0.28 eV (22%) too high. In rev-vdW-DF2, 29 differences between them of over 0.2 eV (0.87 on average) were 58% off, and 86% had the right sign. So rev-vdW-DF2 missed our pass mark (0.2 eV and 25%, with differences under 50% off and 85% right in sign). RPBE met it. Trends between faces are barely tested. No measured case had a halogen, a precursor or a large ligand, or was on Mo or a silicide.", "Against 9 binding energies of H, O and small molecules on Ru, Rh and Ir, derived from measurements, the mean absolute error was 0.33 eV (29% of the mean size) in rev-vdW-DF2, 0.49 (43%) in r²SCAN+rVV10, 0.33 (29%) in optB88-vdW and 0.29 (25%) in RPBE. In rev-vdW-DF2, all of them were too strong. RPBE's error is mostly that of NH₃ and two alkanes, which it binds too weakly or not at all. In rev-vdW-DF2, 7 differences between them of over 0.2 eV (0.61 on average) were 25% off, and 100% had the right sign. So rev-vdW-DF2 missed our pass mark (0.2 eV and 25%, with differences under 50% off and 85% right in sign). Trends between faces are barely tested. No measured case had a halogen, a precursor or a large ligand, or was on Mo or a compound."], "this_network": {"fragments": 80, "steps": {"with a saddle": 99, "with no saddle on their lowest proposed path": 3, "with an estimated top": 3, "dropped, since a fragment of theirs falls apart by itself": 1}, "layers": 13}, "how_steps_are_given": "Each functional's list is the reaction energy and the barrier (electronic, in eV), and log10 of the rate constant per second at 200, 300 and 400 °C. All are for the bare face, and count from reactants that lie apart, so crowding changes them. A rate is the constant times each reactant's coverage, and a landing's is for one site at its dose's pressure. The bonds and the prefactor are rev-vdW-DF2's, and the prefactor goes with the electronic barrier at 300 °C. The lists of fastest steps rank only scissions, chosen transfers and desorption, and not additions or most other reverse steps, which may be faster.", "cycle": {"simulation": "rev-vdW-DF2's at 150 °C", "outcome": "unlimited growth, off the film's composition", "its last cycle's balance for each Ni atom, to two figures, without traces but with side reactions, which an endless supply of gas can make huge": "0.051 Ni2Si(s) + Ni(EtCp)2(g) → 0.014 Ni3Si(s) + 0.96 Ni(s) + 2.1 cyclo[C(CHCH3)CHCHCHCH](g) + H2(g)", "route": "One closed route along that cycle's net flows, for one unit of Ni. Others run beside it, so its net reaction needn't be the balance. On balance this route takes up no SiH2Cl2.", "net": {"reaction": "Ni(EtCp)2(g) → Ni(s) + 2 cyclo[C(CHCH3)CHCHCHCH](g) + H2(g)", "electronic energy, and free energy at 200, 300 and 400 °C with each gas at 1 bar, in eV": {"rev-vdW-DF2": [1.43, -0.26, -0.55, -0.84], "r²SCAN+rVV10": [2.06, 0.37, 0.08, -0.21], "optB88-vdW": [1.38, -0.32, -0.61, -0.9], "RPBE": [1.06, -0.63, -0.93, -1.22]}, "agreement": "The functionals disagree on the sign at 300 °C, where they differ by up to 1.01 eV, or 186% of its mean size.", "by_other_methods": {"about": "Enthalpy at 298 K, partly from measurement. The gases and the solid's free atoms are in each method, in Gaussians, with rev-vdW-DF2's vibrations. The atoms condense by their elements' measured enthalpies of sublimation (CRC Handbook, 2000), and a compound forms from its elements in rev-vdW-DF2. It has no spin–orbit coupling, whose lowering of a heavy atom would put deposition further downhill. No rate or simulation uses it. Against the tabulated enthalpies of 12 reductions of gaseous halides and oxides by H₂, the mean absolute error was 0.46 eV (20% of the mean size) in ωB97M-V, 0.55 (23%) in ωB97M(2) and 0.35 (15%) in CCSD(T). So ωB97M-V missed our pass mark (0.5 eV and 15%). On the 26 reactions by which the slabs' methods were checked, the mean absolute error was 0.72 eV (21% of the mean size) in ωB97M-V, 0.85 (25%) in ωB97M(2) and 0.32 (9.4%) in CCSD(T). On the 3 that burn ligands, the mean absolute error was 1.68 eV (2.7% of the mean size) in ωB97M-V, 1.68 (2.7%) in ωB97M(2) and 0.32 (2.1%) in CCSD(T) (on the 1 that gave a value). No scored case had Rh or Ir. The double hybrid ωB97M(2) can break down on Ni and Co complexes: it gives 4.0 eV for Ni(CO)4 → Ni + 4 CO, over twice CCSD(T)'s 1.9. No scored case had Co.", "enthalpy_at_25_°C_eV": {"ωB97M-V": 1.56, "ωB97M(2)": 2.49}}}, "doses": [{"dose": "Ni(EtCp)2", "sum": "Ni(EtCp)2(g) → Ni(s) + 2 cyclo[C(CHCH3)CHCHCHCH](g) + H2(g)", "steps": [{"step": "Ni(EtCp)2(g) → Ni(EtCp)2*", "rev-vdW-DF2": [-1.56, 0.0, 3.7, 3.7, 3.6], "r²SCAN+rVV10": [-1.45, 0.0, 3.7, 3.7, 3.6], "optB88-vdW": [-1.65, 0.0, 3.7, 3.7, 3.6], "RPBE": [-0.11, 0.0, -3.0, -3.0, -2.9]}, {"step": "Ni(EtCp)2* → Ni(cyclo[C(CHCH3)CHCHCHCH])(EtCp)* + H*", "rev-vdW-DF2": [-1.51, 0.62, 8.2, 9.0, 9.7], "r²SCAN+rVV10": [-1.64, 0.68, 7.5, 8.5, 9.2], "optB88-vdW": [-1.59, 0.62, 8.1, 9.0, 9.7], "RPBE": [-0.67, 0.62, 8.2, 9.1, 9.7], "bonds_at_the_saddle": "C–H 1.62 Å", "log10_prefactor": 14.5}, {"step": "Ni(cyclo[C(CHCH3)CHCHCHCH])(EtCp)* → Ni(EtCp)* + cyclo[C(CHCH3)CHCHCHCH]*", "rev-vdW-DF2": [-0.72, 0.05, 12.0, 12.1, 12.2], "r²SCAN+rVV10": [-0.71, 0.05, 12.0, 12.1, 12.2], "optB88-vdW": [-0.6, 0.04, 12.1, 12.2, 12.3], "RPBE": [-0.84, 0.02, 12.4, 12.4, 12.4], "bonds_at_the_saddle": "Ni–C 2.87 Å", "log10_prefactor": 12.5}, {"step": "Ni(EtCp)* → Ni(cyclo[C(CHCH3)CHCHCHCH])* + H*", "rev-vdW-DF2": [-0.09, 0.93, 5.0, 6.5, 7.6], "r²SCAN+rVV10": [-0.2, 0.99, 4.4, 6.0, 7.2], "optB88-vdW": [-0.13, 0.92, 5.1, 6.6, 7.7], "RPBE": [0.06, 0.94, 4.9, 6.4, 7.5], "bonds_at_the_saddle": "C–H 1.63 Å", "log10_prefactor": 14.7}, {"step": "Ni(cyclo[C(CHCH3)CHCHCHCH])* → Ni* + cyclo[C(CHCH3)CHCHCHCH]*", "rev-vdW-DF2": [0.05, 0.06, 11.7, 11.8, 11.9], "r²SCAN+rVV10": [0.06, 0.09, 11.4, 11.6, 11.7], "optB88-vdW": [0.06, 0.07, 11.7, 11.8, 11.9], "RPBE": [0.02, 0.07, 11.6, 11.7, 11.8], "bonds_at_the_saddle": "Ni–C 2.65 Å", "log10_prefactor": 12.4}, {"step": "cyclo[C(CHCH3)CHCHCHCH]* → cyclo[C(CHCH3)CHCHCHCH](g)", "times": "2", "rev-vdW-DF2": [2.21, 2.21, -4.0, 0.0, 2.8], "r²SCAN+rVV10": [2.45, 2.45, -6.5, -2.1, 1.0], "optB88-vdW": [2.22, 2.22, -4.1, -0.1, 2.7], "RPBE": [0.88, 0.88, 10.2, 11.7, 12.7], "log10_prefactor": 19.4}, {"step": "2 H* → H2*", "rev-vdW-DF2": [0.52, 1.32, 0.0, 2.3, 3.9], "r²SCAN+rVV10": [0.79, 1.58, -2.8, 0.0, 1.9], "optB88-vdW": [0.54, 1.36, -0.5, 1.9, 3.5], "RPBE": [0.45, 1.36, -0.5, 1.9, 3.5], "bonds_at_the_saddle": "H–H 1.08 Å", "log10_prefactor": 13.9}, {"step": "H2* → H2(g)", "rev-vdW-DF2": [0.05, 0.05, 11.3, 11.2, 11.1], "r²SCAN+rVV10": [0.04, 0.04, 11.4, 11.3, 11.2], "optB88-vdW": [0.06, 0.06, 11.1, 11.1, 11.0], "RPBE": [-0.02, 0.0, 12.0, 11.8, 11.6], "log10_prefactor": 11.6}, {"step": "Ni* → Ni(s)", "reaction_energy_eV": {"rev-vdW-DF2": 0.28, "r²SCAN+rVV10": 0.28, "optB88-vdW": 0.23, "RPBE": 0.4}}]}]}, "competing_reactions": {"fastest_steps_of_each_reactant_and_ligand": {"Ni(EtCp)2*": [{"step": "Ni(EtCp)2* → Ni(cyclo[C(CHCH3)CHCHCHCH])(EtCp)* + H*", "values": "as above"}, {"step": "Ni(EtCp)2* → Ni(EtCp)2(g)", "rev-vdW-DF2": [1.56, 1.56, 4.3, 7.1, 8.9], "r²SCAN+rVV10": [1.45, 1.45, 5.4, 8.0, 9.7], "optB88-vdW": [1.65, 1.65, 3.4, 6.2, 8.2], "RPBE": [0.11, 0.11, 13.0, 13.1, 13.1], "log10_prefactor": 20.7}, {"step": "Ni(EtCp)2* → Ni(EtCp)* + (EtCp)*", "note": "Its top isn't a converged saddle, but is held where a learned potential's was.", "rev-vdW-DF2": [-1.87, 0.8, 5.4, 6.8, 7.8], "r²SCAN+rVV10": [-1.85, 0.81, 5.2, 6.7, 7.7], "optB88-vdW": [-1.85, 0.73, 6.1, 7.3, 8.3], "RPBE": [-1.41, 0.77, 5.6, 7.0, 7.9], "log10_prefactor": 13.8}], "SiH2Cl2*": [{"step": "SiH2Cl2* → SiH2Cl2(g)", "rev-vdW-DF2": [0.36, 0.36, 12.5, 12.9, 13.1], "r²SCAN+rVV10": [0.37, 0.37, 12.3, 12.8, 13.1], "optB88-vdW": [0.45, 0.45, 11.5, 12.1, 12.5], "RPBE": [-0.19, 0.0, 13.0, 13.1, 13.1], "log10_prefactor": 16.1}, {"step": "SiH2Cl2* → SiHCl2* + H*", "rev-vdW-DF2": [-0.76, 0.5, 7.4, 8.2, 8.8], "r²SCAN+rVV10": [-0.96, 0.56, 6.8, 7.7, 8.4], "optB88-vdW": [-0.75, 0.54, 7.0, 7.8, 8.4], "RPBE": [-0.63, 0.59, 6.5, 7.5, 8.1], "bonds_at_the_saddle": "Si–H 1.65 Å", "log10_prefactor": 12.6}, {"step": "SiH2Cl2* → SiH2Cl* + Cl*", "rev-vdW-DF2": [-0.87, 0.58, 6.2, 7.2, 8.0], "r²SCAN+rVV10": [-1.01, 0.68, 5.2, 6.4, 7.2], "optB88-vdW": [-0.86, 0.6, 6.0, 7.1, 7.8], "RPBE": [-0.74, 0.85, 3.4, 4.9, 6.0], "bonds_at_the_saddle": "Cl–Si 2.25 Å", "log10_prefactor": 12.3}], "(EtCp)*": [{"step": "(EtCp)* → cyclo[C(CHCH3)CHCHCHCH]* + H*", "rev-vdW-DF2": [-0.36, 0.75, 5.7, 6.8, 7.6], "r²SCAN+rVV10": [-0.5, 0.72, 5.9, 7.0, 7.8], "optB88-vdW": [-0.33, 0.8, 5.1, 6.3, 7.2], "RPBE": [-0.09, 0.98, 3.2, 4.7, 5.9], "bonds_at_the_saddle": "C–H 1.56 Å", "log10_prefactor": 13.3}]}, "the_precursor_alone": {"about": "One dose and purge of the precursor on the clean face at 400 °C, in rev-vdW-DF2's simulation.", "gases_given_off_less_taken_up_per_nm2": {"cyclo[C(CHCH3)CHCHCHCH](g)": 1600, "Ni(EtCp)2(g)": -820, "H2(g)": 770, "EtCpH(g)": 52, "cyclo[C(CH2CH3)CH2CH2CH2CH](g)": 0.013}, "left_on_each_nm2": {"Ni*": 16, "cyclo[C(CHCH)CCCHCH]*": 0.065}, "one_of_its_routes": "Ni(EtCp)2(g) → Ni(s) + 2 cyclo[C(CHCH3)CHCHCHCH](g) + H2(g)", "steps": [{"step": "Ni(EtCp)2(g) → Ni(EtCp)2*", "values": "as above"}, {"step": "Ni(EtCp)2* → Ni(cyclo[C(CHCH3)CHCHCHCH])(EtCp)* + H*", "values": "as above"}, {"step": "Ni(cyclo[C(CHCH3)CHCHCHCH])(EtCp)* → Ni(EtCp)* + cyclo[C(CHCH3)CHCHCHCH]*", "values": "as above"}, {"step": "Ni(EtCp)* → Ni(cyclo[C(CHCH3)CHCHCHCH])* + H*", "values": "as above"}, {"step": "Ni(cyclo[C(CHCH3)CHCHCHCH])* → Ni* + cyclo[C(CHCH3)CHCHCHCH]*", "values": "as above"}, {"step": "cyclo[C(CHCH3)CHCHCHCH]* → cyclo[C(CHCH3)CHCHCHCH](g)", "times": "2", "values": "as above"}, {"step": "2 H* → H2*", "values": "as above"}, {"step": "H2* → H2(g)", "values": "as above"}, {"step": "Ni* → Ni(s)", "values": "as above"}]}, "by_thermodynamics": {"about": "Each reactant's most favourable overall reaction by itself or with the film, whatever its rate, among the calculated solids and this network's gases, by rev-vdW-DF2's free energy at 300 °C.", "Ni(EtCp)2": {"reaction": "15 NiSi2(s) + Ni(EtCp)2(g) → 16 NiSi(s) + 14 SiC(s) + 9 H2(g)", "electronic energy, and free energy at 200, 300 and 400 °C with each gas at 1 bar, in eV": {"rev-vdW-DF2": [-9.61, -14.82, -15.48, -16.17], "r²SCAN+rVV10": [-8.69, -13.9, -14.57, -15.25], "optB88-vdW": [-11.06, -16.27, -16.93, -17.62], "RPBE": [-4.65, -9.86, -10.52, -11.21]}, "agreement": "The functionals agree on the sign at 300 °C, where they differ by up to 6.41 eV, or 45% of its mean size."}, "SiH2Cl2": {"reaction": "SiH2Cl2(g) → 1/2 Si(s) + 1/2 SiCl4(g) + H2(g)", "electronic energy, and free energy at 200, 300 and 400 °C with each gas at 1 bar, in eV": {"rev-vdW-DF2": [-0.11, -0.29, -0.31, -0.35], "r²SCAN+rVV10": [-0.09, -0.27, -0.3, -0.33], "optB88-vdW": [-0.08, -0.26, -0.29, -0.32], "RPBE": [0.05, -0.13, -0.16, -0.19]}, "agreement": "The functionals agree on the sign at 300 °C, where they differ by up to 0.15 eV, or 57% of its mean size."}}, "decomposition_in_the_gas": {"method": "Single points in Gaussian bases in our DFT code, on PBE0-D3(BJ) structures, for the single steps that a search with the learned potential OrbMol-v2 found likeliest. Saddles have transition-state theory's rates, and bonds that break without one a ceiling, from rejoining at every collision. The rates are for 10 Pa of the vapour in 100 Pa of N2, and are forward ones alone, so less is lost where the products rejoin. Surfaces, chains and routes of several steps aren't counted, and can be far faster. Against 5 measured rates of silanes' and aluminium alkyls' eliminations at high pressure, the rates were off by a mean factor of 18.1 in ωB97M-V, 19.8 in PBE0-D3(BJ) and 86.0 in r²SCAN-D4. As free-energy barriers, in ωB97M-V, 8 differences between them of over 0.2 eV (0.68 on average) were 29% off, and 100% had the right sign. So ωB97M-V missed our pass mark (tenfold, with differences under 50% off and 85% right in sign). No transition metal's rate was checked, nor the slowing at low pressure. These rates aren't in the simulation.", "Ni(EtCp)2": {"fastest_at_400_°C": "Ni(EtCp)2 → NiH(EtCp) + cyclo[C(CHCH3)CHCHCHCH]", "log10 of a ceiling on the calculated channels' forward rate per second at 200, 300 and 400 °C": {"ωB97M-V": [-12.8, -8.1, -4.6], "PBE0-D3(BJ)": [-11.4, -7.0, -3.7], "r²SCAN-D4": [-8.5, -4.0, -0.8], "ωB97M(2)": [-11.2, -6.0, -2.4]}}, "SiH2Cl2": {"fastest_at_400_°C": "SiH2Cl2 → SiHCl + HCl", "log10 of the calculated channels' forward rate per second at 200, 300 and 400 °C": {"ωB97M-V": [-18.9, -13.3, -9.4], "PBE0-D3(BJ)": [-17.4, -12.1, -8.4], "r²SCAN-D4": [-18.2, -12.7, -8.9], "ωB97M(2)": [-19.7, -14.0, -10.0], "CCSD(T)": [-19.3, -13.6, -9.7]}}}}, "simulated_growth": {"about": "Simulated every 25 °C. Growth is the metal's atoms a nm² in the last cycle, and counts from 0.15. It's unlimited, as in chemical vapour deposition, if it's over 30 or if a dose of the precursor by itself still deposits over a quarter as much after 200 to 1,900 s of it, on the shared steps, which lack any traps or routes that this cycle's add. That deposit may then still be changing, by tenfold or more. What one reactant deposits otherwise is named at about that share, and etching is a net loss of the metal. Such rates assume an endless supply of gas. Self-limited growth needn't be saturated, since the cycle may clear the residues that stop a reactant by itself. A window is where growth is self-limited, the metal's share of the deposit is within 9 at.% of the film's, the precursor doesn't go on depositing with its residues, and no foreign solid is named. One is named only if it's favoured at the end of every dose (in unlimited growth, of the precursor's), among the elements and the incomplete set of compounds, nearly all binary, that were calculated. The face also has to hold over one atom a nm² of each of its foreign elements, even if only in whole ligands, so a solid may be favoured within a window too. Of several, the one that gains most for each of its atoms is named, though another may be more stable. Where the cycles swing, and no solid passes that test in all of them, one that passes it in over half of them is named. Wherever growth passed those tests as self-limited, up to five cycles were also run with the precursor's dose 100 times as long, and likewise with that of any co-reactant with Al or Zn. The precursor's part of a deposit is its metal, and that co-reactant's is all the rest. Unless that part was then under 4.5 atoms a nm², or under 7.5 times the usual growth, whole runs followed with the dose 10 and 100 times as long, and one that swings gives its mean. A rise from one length to the next is steep if each usual dose's length adds over 0.15 atoms a nm², and over a quarter of the usual growth. Growth doesn't count as self-limited where that part passes 45 atoms a nm² (80 for the precursor on a metal, with a co-reactant of Si or B, or with one of Al or Zn where the precursor alone deposits under 0.15) with or after a steep rise, even if it then levels off. Where the hundredfold dose gave under 45, but over 13.5 and over 22.5 times the usual growth, a dose 1,000 times as long was run too, which counts only if its own rise is steep. All those runs start from the clean face, which a longer dose can poison sooner, so a rise can be missed. The amounts are given up to 400 °C, and not for the further runs. All four functionals put every checked deposition from a halide, a carbonyl or RuO4 too far uphill, by about half of its enthalpy's mean size, so a lack of growth, or etching, may be false even where they agree.", "doubt": "Any metal from the precursor by itself grows at this compound face's rates, though it would soon cover the face, so such growth may be false. The precursor's carbon has no sink in the model's main runs, so any that stays shuts the face, and limits the growth by assumption. A lack of deposition by the precursor alone, or a window's upper end, is therefore no sign that it's stable. In the other limit, if its carbon can also become graphite with no barrier, which may be too easy, the precursor alone first goes on depositing at 150 °C in rev-vdW-DF2. Only bare C atoms and chains become graphite, so any other fragments can jam the face, and delay that by over 100 K. Growth counts as self-limited at 500 °C in r²SCAN+rVV10, though it's unlimited at a lower temperature. Only thresholds tell the two apart, so it may still rise in step with the dose. At 100 °C in optB88-vdW, where no growth is given, Ni starts to deposit within 200 more cycles, though perhaps not as the pure film. A functional was run so long at one temperature at most, so growth may start late at others too. Near or below the simulated amounts of Ni* and Cl*, DFT's layers rebuild the face or react, so their saturation is unsure, and a real face may go on reacting.", "rev-vdW-DF2": {"outcomes": {"50 to 125 °C": "no growth of NiSi2", "150 to 225 °C": "unlimited growth, off the film's composition", "250 to 350 °C": "unlimited growth, off the film's composition, with solid C favoured", "375 to 425 °C": "unlimited growth, off the film's composition", "450 to 650 °C": "unlimited growth, off the film's composition, with solid C favoured"}, "°C": [100, 150, 200, 250, 300, 350, 400], "Ni in a cycle": [0.067, 0.2, 2.0, 13, 68, 260, 750], "Si in a cycle": [0.012, 0, 0.007, 0.05, 0.29, 1.3, 3.1], "Ni from the precursor alone, with no sink for its carbon": [0.02, 0.21, 2.0, 13, 68, 270, 760], "Ni from the precursor alone, if its residues can form solids, and its carbon graphite, with no barrier": [0.02, 0.21, 2.0, 13, 68, 270, 750], "still_changing_in_the_last_cycle": "125 °C", "earlier_cycles_that_did_grow_where_the_last_doesn't,_if_ten_or_more": {"125 °C": 49}, "C left in broken ligands by its first dose": [18, 17, 15, 14, 7.8, 2.4, 0.48], "at_125_°C_where_the_cycles_give_no_growth": {"left_on_each_nm2": {"Ni*": 12, "Cl*": 7.8, "H*": 2.8, "cyclo[C(CHCH3)CHCHCHCH]*": 2.2}, "most_limiting_step": "None was confirmed. Making 1/2 Ni(s) + Si* → 1/2 NiSi2(s) ten times faster both ways raises the growth a few cycles later from 0.0024 to 0.0063, the most of 17 tried that pile up no residue, but that gain fades. Over the last 20 of 200 more cycles the mean growth is 0.065 with that haste, and 0.065 without. No other step was followed so long."}}, "r²SCAN+rVV10": {"°C": [100, 150, 200, 250, 300, 350, 400], "Ni in a cycle": [0, 0.022, 0.0097, 0.14, 1.1, 6.2, 21], "Si in a cycle": [0, 0.014, 0, 0, 0.029, 0.17, 0.62], "Ni from the precursor alone, with no sink for its carbon": [0, 0.0096, 0.02, 0.14, 1.1, 6.1, 22], "Ni from the precursor alone, if its residues can form solids, and its carbon graphite, with no barrier": [0, 0.0096, 0.02, 0.14, 1.1, 6.1, 22], "still_changing_in_the_last_cycle": "175 to 225 and 450 to 550 °C", "earlier_cycles_that_did_grow_where_the_last_doesn't,_if_ten_or_more": {"200 °C": 64, "225 °C": 23, "250 °C": 18}, "C left in broken ligands by its first dose": [18, 18, 18, 15, 11, 5.6, 5.2], "at_250_°C_where_the_cycles_give_no_growth": {"left_on_each_nm2": {"Ni*": 16, "Cl*": 4.9, "Ni(cyclo[C(CHCH3)CHCHCHCH])*": 2.0, "NiCl*": 1.7}, "most_limiting_step": "cyclo[C(CHCH3)CHCHCHCH]* → cyclo[C(CHCH3)CHCHCHCH](g), in the dose and purge of Ni(EtCp)2. Its barrier on the bare face is 2.45 eV. Made ten times faster both ways, it raises the growth a few cycles later from 0.14 to 0.45, the most of 4 tried that pile up no residue. Over the last 20 of 200 more cycles the mean growth is 0.47 with that haste, and 0.14 without."}}, "optB88-vdW": {"outcomes": {"50 to 100 °C": "no growth of NiSi2", "125 to 225 °C": "unlimited growth, off the film's composition", "250 to 325 °C": "unlimited growth, off the film's composition, with solid C favoured", "350 to 500 °C": "unlimited growth, off the film's composition", "525 to 650 °C": "unlimited growth, off the film's composition, with solid C favoured"}, "°C": [100, 150, 200, 250, 300, 350, 400], "Ni in a cycle": [0, 0.92, 7.1, 44, 200, 730, 2000], "Si in a cycle": [0, 0, 0.0096, 0.082, 0.55, 2.1, 4.1], "Ni from the precursor alone, with no sink for its carbon": [0.098, 0.92, 7.1, 44, 200, 740, 2000], "Ni from the precursor alone, if its residues can form solids, and its carbon graphite, with no barrier": [0.098, 0.92, 7.1, 44, 200, 740, 2000], "earlier_cycles_that_did_grow_where_the_last_doesn't,_if_ten_or_more": {"100 °C": 57}, "C left in broken ligands by its first dose": [24, 17, 13, 13, 7.0, 1.6, 0.19], "at_100_°C_where_the_cycles_give_no_growth": {"left_on_each_nm2": {"Ni*": 7.9, "Cl*": 7.8, "H*": 7.6, "cyclo[C(CHCH3)CHCHCHCH]*": 3.3}, "Ni in a cycle, as the mean of the last 20 of 200 more": 0.15, "most_limiting_step": "None was confirmed. Making 1/2 Ni(s) + Si* → 1/2 NiSi2(s) ten times faster both ways raises the growth a few cycles later from 0.0025 to 0.0072, the most of 6 tried that pile up no residue, but that gain fades. Over the last 20 of 200 more cycles the mean growth is 0.15 with that haste, and 0.15 without. No other step was followed so long."}}, "RPBE": {"outcomes": {"50 to 650 °C": "no growth of NiSi2"}, "°C": [100, 150, 200, 250, 300, 350, 400], "Ni in a cycle": [0, 0, 0, 0, 0, 0, 0], "Si in a cycle": [0, 0, 0, 0, 0, 0, 0], "Ni from the precursor alone, with no sink for its carbon": [0, 0, 0, 0, 0, 0, 0], "Ni from the precursor alone, if its residues can form solids, and its carbon graphite, with no barrier": [0, 0, 0, 0, 0, 0, 0], "C left in broken ligands by its first dose": [0, 0, 0, 0, 0, 0, 0], "at_400_°C_where_the_cycles_give_no_growth": {"left_on_each_nm2": {"Si*": 1.5}, "most_limiting_step": "Ni(EtCp)2* → Ni(cyclo[C(CHCH3)CHCHCHCH])(EtCp)* + H*, in the dose and purge of Ni(EtCp)2. Its barrier on the bare face is 0.62 eV. Made ten times faster both ways, it raises the growth a few cycles later from 1.2e-05 to 0.00012, the most of 18 tried that pile up no residue. Over the last 20 of 200 more cycles the mean growth is 0.00012 with that haste, and 1.2e-05 without."}}, "rev-vdW-DF2, if every adsorbate crowds every other": {"50 to 325 °C": "no growth of NiSi2", "350 to 475 °C": "self-limited growth, off the film's composition", "500 to 550 °C": "self-limited growth, off the film's composition; a dose converts or removes nearly all of the main solid within reach, so the amounts may depend on that assumed depth", "575 °C": "unlimited growth, off the film's composition, with solid C favoured; a dose converts or removes nearly all of the main solid within reach, so the amounts may depend on that assumed depth", "600 to 650 °C": "unlimited growth, with solid C favoured; a dose converts or removes nearly all of the main solid within reach, so the amounts may depend on that assumed depth"}, "rev-vdW-DF2, if a metal atom can join or leave the film with one halogen, as at a kink": {"50 to 125 °C": "no growth of NiSi2", "150 to 225 °C": "unlimited growth, off the film's composition", "250 to 350 °C": "unlimited growth, off the film's composition, with solid C favoured", "375 to 425 °C": "unlimited growth, off the film's composition", "450 to 650 °C": "unlimited growth, off the film's composition, with solid C favoured"}}, "one_simulated_cycle": {"about": "Cycle 100 of rev-vdW-DF2's simulation at 150 °C, on each nm². Only the largest amounts are given.", "doses": [{"dose": "Ni(EtCp)2", "gases_given_off_less_taken_up": {"cyclo[C(CHCH3)CHCHCHCH](g)": 0.42, "Ni(EtCp)2(g)": -0.21, "H2(g)": 0.076}, "left_after_its_purge": {"Ni*": 16, "Cl*": 5.8, "Ni(cyclo[C(CHCH3)CHCHCHCH])*": 2.0, "H*": 1.9, "NiCl*": 1.2, "cyclo[C(CHCH3)CHCHCHCH]*": 0.071}, "change_in_solids": {"Ni(s)": 0.23}}, {"dose": "SiH2Cl2", "gases_given_off_less_taken_up": {"H2(g)": 0.13}, "left_after_its_purge": {"Ni*": 16, "Cl*": 5.8, "Ni(cyclo[C(CHCH3)CHCHCHCH])*": 2.0, "H*": 1.7, "NiCl*": 1.2}, "change_in_solids": {"Ni(s)": -0.029}}], "atoms_still_piling_up_in_each_cycle": {"Ni": 0.0092}}, "simulated_window_up_to_400_°C": {"rev-vdW-DF2": "none", "r²SCAN+rVV10": "none", "optB88-vdW": "none", "RPBE": "none", "agreement": "No functional has one.", "rev-vdW-DF2, if every adsorbate crowds every other": "none", "rev-vdW-DF2, if a metal atom can join or leave the film with one halogen, as at a kink": "none"}}